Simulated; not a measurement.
{"formula": "HfCo2RuB", "space_group": "P4/mmm", "property": "altermagnetism and spin splitting", "method": {"name": "r²SCAN", "program": "dft", "known_error": "Its classing of a given order agreed with a second analysis for all 137 antiferromagnets in our tests, so it is as sure as the calculated order and structure."}, "notes": ["The values leave out spin–orbit coupling.", "The remaining notes are on the crystal's structure and ground state.", "r²SCAN puts the magnetic metals Cr, Fe and Co too low in energy beside many of their compounds, so one that has been made can seem unstable, most of all where that element is among its competing phases.", "r²SCAN can give a metal moments that are too large, or that the real one lacks, and can choose the wrong order."], "caution": "The crystal's structure or ground state is in some doubt; see the notes after the results.", "structure": {"cell": {"a": 3.884, "c": 4.051}, "sites": [["Hf", "1a", 0, 0, 0], ["Co", "2e", 0, 0.5, 0.5], ["Ru", "1c", 0.5, 0.5, 0], ["B", "1d", 0.5, 0.5, 0.5]], "relaxed_in": "r²SCAN", "starting_structure": "a calculated one from the Alexandria database"}, "values": {"is_altermagnet": false, "largest_spin_moment_within_a_sphere_μB": 0.92}, "ground_state": {"method": "r²SCAN", "program": "dft", "energy_above_hull_meV_per_atom": 117, "magnetic_order": "antiferromagnetic", "kind_of_order_is_decided_in_this_method": false}, "notes_on_the_results": {"notes": ["In the calculated order, spins are parallel out to 3.88 Å, and opposed in all of the Co–Co pairs at 4.05 Å and in all at 4.89 Å. The real crystal's pattern can be another.", "It isn't an altermagnet, since a translation takes one spin's atoms to the other's, which makes the two spins' bands the same at every k-point. None of the orders that were searched is one.", "The remaining notes are on the crystal's structure and ground state.", "The magnetic order is undecided, since the lowest states are too close to rank with confidence."]}}